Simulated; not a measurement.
{"formula": "ZnTe", "space_group": "F-43m", "property": "a dopant's or impurity's charge states, levels and formation energy", "of": {"defect": "Se on Te's site"}, "series": ["Guests on Te's site in ZnTe (F-43m)", "Se on Te's site in different crystals"], "results": {"r²SCAN+rVV10": {"method": {"name": "r²SCAN+rVV10 supercell at one k-point, searched from several starting structures in PBEsol, corrected for its size, and set against HSE06's band edges, with the energies of the states that are stable or nearly so from a larger supercell of 128 atoms", "program": "VASP 6.6.1 for the supercells and the alignment of the band edges, and our DFT code for the host's permittivities, gap in HSE06 and competing phases, with our own scripts for the search, the relaxations and the size correction", "known_error": "As it's run here, against 16 measured levels of s and p elements on a site (12 in Si or Ge), this method was 0.09 eV off on average, or 7% of the gap (34% at worst), where guessing mid-gap is 31% off. That passed our mark. It gave no value for 2 more. The tests of the method as it's run here weren't blind: the calculation, and our rules for which values count, were refined after results on those cases had been seen, though nothing was fitted to them. Formation energies were checked only for 8 interstitial 3d metals in Si, and were 0.43 eV (16%) from measured ones on average, and mostly too low.", "formation_energies": "They are VASP's, all shifted by under 0.01 eV, which is our DFT code's difference from it on single points at a charge of 0, each with its own elements. That is because VASP's PAW files here are lighter."}, "values": {"host_band_gap_in_HSE06_eV": 2.32, "stable_charges": [0], "transition_levels": [], "formation_energy_with_fermi_level_at_valence_band_top_eV": {"0": 0.15, "-1": 3.13}, "formation_energy_with_fermi_level_in_mid_gap_eV": 0.15, "growth_for_these_energies": {"favours_the_defect": "most", "chemical_potentials_from_elements_at_0_K_eV": {"Se": -0.59, "Te": 0.0}, "in_equilibrium_with": ["solid ZnSe from the Materials Project"]}}, "bader_charges": {"method": "Bader's partition of r²SCAN+rVV10's density in our DFT code, on VASP's structures and spins, in units of e. They are usually much smaller than formal charges.", "by_the_cell's_charge": {"0": {"guest": -0.83, "atom_that_it_replaces": -0.6, "nearest_neighbours": [{"element": "Zn", "count": 4, "mean_charge": 0.67, "in_the_perfect_crystal": 0.6}]}}}, "second_code": {"method": "Our DFT code repeated the stable states in r²SCAN+rVV10 as single points on VASP's structures and spins, with its own PAW files and its own energies of the elements. It then searched each for a lower electronic state, with the spin free and the atoms held. The structures, the band edges, any change in a larger supercell and any hydrogen-like estimate are taken from the first calculation, so those aren't checked.", "formation_energy_from_the_elements_in_mid_gap": {"VASP_eV": -0.44, "dft_eV": -0.44, "difference_as_percent": 0.0}, "search_by_charge": {"0": "It found no state more than 0.05 eV lower."}}}, "HSE06": {"method": {"name": "HSE06 supercell at one k-point, with the atoms relaxed from where r²SCAN+rVV10 left them after a search in PBEsol, and corrected for its size, with r²SCAN+rVV10's changes of energy in a larger supercell of 128 atoms", "program": "Our DFT code, after the semilocal runs in VASP 6.6.1, with our own scripts for the search, the relaxations and the size correction", "known_error": "As it's run here, against 18 measured levels of s and p elements on a site (13 in Si or Ge), this method was 0.08 eV off on average, or 9% of the gap (36% at worst), and mostly too high, where guessing mid-gap is 32% off. That passed our mark. The tests of the method as it's run here weren't blind: the calculation, and our rules for which values count, were refined after results on those cases had been seen, though nothing was fitted to them."}, "values": {"host_band_gap_eV": 2.32, "stable_charges": [0], "transition_levels": []}}, "DD-RSH-CAM": {"method": {"name": "DD-RSH-CAM supercell at one k-point, with the atoms relaxed from where r²SCAN+rVV10 left them after a search in PBEsol, and corrected for its size, with r²SCAN+rVV10's changes of energy in a larger supercell of 128 atoms", "program": "Our DFT code, after the semilocal runs in VASP 6.6.1, with our own scripts for the search, the relaxations and the size correction", "known_error": "As it's run here, against 16 measured levels of s and p elements on a site (13 in Si or Ge), this method was 0.10 eV off on average, or 10% of the gap (42% at worst), and mostly too high, where guessing mid-gap is 31% off. That passed our mark. It gave no value for 2 more. The tests of the method as it's run here weren't blind: the calculation, and our rules for which values count, were refined after results on those cases had been seen, though nothing was fitted to them."}, "values": {"host_band_gap_eV": 2.81, "stable_charges": [0], "transition_levels": []}}}, "agreement": "The functionals r²SCAN+rVV10, HSE06 and DD-RSH-CAM agree that this defect stays neutral, with no donor or acceptor level. These results aren't independent: the hybrids start from r²SCAN+rVV10's structures and spins, or from each other's, and try no other charge, and r²SCAN+rVV10 takes HSE06's band edges.", "formation_energy_from_the_elements_in_mid_gap": {"about": "The guest comes from its element at 0 K, and any atom that it replaces returns to its own, so no compound limits their chemical potentials. The Fermi level is in the middle of HSE06's gap, and each method has its own lowest charge there. The elements have r²SCAN's structures and magnetic orders in each method, but for weak moments and moves worth under 0.05 eV, and any change that r²SCAN found in a larger supercell is added in each. Unless it's noted otherwise, the r²SCAN and rev-vdW-DF2 values are VASP's, shifted by our DFT code's difference from it on single points in r²SCAN. The HSE06 value comes from the same code and supercells as its levels, with no dispersion forces. The rev-vdW-DF2 value comes from single points in VASP on r²SCAN's structures and spins, at each charge within 0.5 eV of the lowest in r²SCAN. HSE06's and rev-vdW-DF2's formation energies haven't been checked against measurements.", "r²SCAN+rVV10": {"program": "VASP, shifted towards our DFT code", "charge": 0, "energy_eV": -0.44}, "HSE06": {"program": "our DFT code", "charge": 0, "energy_eV": -0.48, "by_charge_with_fermi_level_at_valence_band_top_eV": {"0": -0.48}}, "rev-vdW-DF2": {"program": "VASP, shifted towards our DFT code", "charge": 0, "energy_eV": -0.5}, "agreement": {"on_the_sign": "they agree", "spread_eV": 0.06, "spread_as_percent_of_the_mean_size": 13}}, "explaining_quantities": {"about": "These are for the first supercell, and the charges that came out stable, except those whose energy is only an estimate. Each functional relaxes from the last one's structure, and stops once it's predicted to gain under 8 meV more (16 in r²SCAN, after its first step), so distances may be a few hundredths of an Å off its own minimum, or still the last one's. One k-point can split bonds that should be equal, by as much as 6% for a soft centre in a narrow gap, and so a splitting of that size doesn't show a real distortion. A guest's move off its site may be false too. Orbitals are Kohn–Sham ones at the supercell's one k-point, which misses the band edges, and count from that functional's own valence-band top with no correction for the cell's charge, so they aren't transition levels. The nearest atoms needn't all be bonded.", "host_band_edges_on_r²SCAN+rVV10's_structure_with_the_mean_potentials_aligned": {"r²SCAN+rVV10": {"valence_band_top_eV": 0.0, "conduction_band_bottom_eV": 1.84}, "HSE06": {"valence_band_top_eV": -0.28, "conduction_band_bottom_eV": 2.05}}, "host_static_permittivity_in_r²SCAN_principal_values": [10.3, 10.3, 10.3], "r²SCAN+rVV10": {"moments_and_shares": "within VASP's atomic spheres", "nearest_atoms_of_the_replaced_atom_Å": {"Zn": [2.63, 2.63, 2.64, 2.64]}, "by_charge": {"0": {"no_atom_moved_in_this_functional": true, "nearest_atoms_Å": {"Zn": [2.5, 2.5, 2.51, 2.51]}, "guest_off_its_site_Å": 0.0, "largest_move_of_a_host_atom_Å": 0.13, "the_cell's_moment_μB": 0, "highest_filled_orbital": {"eV": -0.1, "percent_on_the_guest": 2}, "lowest_empty_orbital": {"eV": 2.41, "percent_on_the_guest": 8}}}}, "HSE06": {"moments_and_shares": "Hirshfeld's and Voronoi's, in our DFT code", "nearest_atoms_of_the_replaced_atom_Å": {"Zn": [2.63, 2.63, 2.64, 2.64]}, "by_charge": {"0": {"no_atom_moved_in_this_functional": true, "nearest_atoms_Å": {"Zn": [2.5, 2.5, 2.51, 2.51]}, "guest_off_its_site_Å": 0.0, "largest_move_of_a_host_atom_Å": 0.13, "the_cell's_moment_μB": 0, "highest_filled_orbital": {"eV": -0.14, "percent_on_the_guest": 1}, "lowest_empty_orbital": {"eV": 2.96, "percent_on_the_guest": 7}}}}, "DD-RSH-CAM": {"moments_and_shares": "Hirshfeld's and Voronoi's, in our DFT code", "nearest_atoms_of_the_replaced_atom_Å": {"Zn": [2.63, 2.63, 2.64, 2.64]}, "by_charge": {"0": {"no_atom_moved_in_this_functional": true, "nearest_atoms_Å": {"Zn": [2.5, 2.5, 2.51, 2.51]}, "guest_off_its_site_Å": 0.0, "largest_move_of_a_host_atom_Å": 0.13, "the_cell's_moment_μB": 0, "highest_filled_orbital": {"eV": -0.14, "percent_on_the_guest": 1}, "lowest_empty_orbital": {"eV": 3.37, "percent_on_the_guest": 7}}}}}, "structure": {"host": {"relaxed_in": "r²SCAN+rVV10", "relaxed_by": "our DFT code", "cell": {"a": 6.081}, "sites": [["Zn", "4a", 0, 0, 0], ["Te", "4c", 0.25, 0.25, 0.25]], "starting_structure": "a measured one from the Crystallography Open Database"}, "defect_in_r²SCAN+rVV10": {"supercell_vectors_Å": [[9.122, 0.0, -9.122], [0.0, 9.122, -9.122], [9.122, 9.122, 0.0]], "the_16_nearest_atoms_from_the_guest_by_charge_Å": {"0": [["Zn", -1.44, -1.43, -1.45], ["Zn", 1.45, -1.43, 1.45], ["Zn", 1.45, 1.46, -1.44], ["Zn", -1.45, 1.46, 1.45], ["Te", 3.02, -3.02, 0.0], ["Te", 0.0, -3.02, 3.02], ["Te", -3.02, -3.02, -0.01], ["Te", -3.02, 0.01, 3.02], ["Te", 3.02, 0.01, -3.02], ["Te", 3.02, 0.0, 3.02], ["Te", 0.0, -3.02, -3.02], ["Te", -3.02, 0.0, -3.03], ["Te", 0.0, 3.03, 3.02], ["Te", -3.02, 3.03, 0.0], ["Te", 3.02, 3.02, -0.01], ["Te", 0.01, 3.03, -3.02]]}}}, "notes": {"on all the methods": ["Charges from +2 to −2 were calculated, in a supercell of 54 atoms whose images lie 12.9 Å apart. There, at one mean-value k-point, away from Γ, VASP relaxed 19 defect structures with PBEsol, and then, with r²SCAN+rVV10, the best at each charge that the defect held. A relaxation stops, often at its first step in the second functional, once it is predicted to gain under 4 meV more in the first or 8 meV in the second (16 after its first step), and that gain is counted. One that runs out of steps may have up to 50 meV left. The size correction (after Kumagai and Oba) uses a static permittivity of 10.3. Of the structures in PBEsol, 4 began from random distortions, at a charge of 0. Where PBEsol left other forms near the best there, the lowest few were relaxed in r²SCAN+rVV10 too. That stage found no clearly lower state that is counted.", "At a charge of 0, it has 4 Zn at 2.51 Å, where Te had 4 Zn at 2.63 Å.", "An electron that might trap itself beside it wasn't sought.", "Only the nearest neighbours are listed, so longer bonds may be left out.", "Every value leaves out spin–orbit coupling, which in r²SCAN+rVV10 narrows the host's gap by 0.27 eV (15%).", "The host was relaxed with its symmetry kept. On a coarser k-mesh that both codes took, VASP's gap with the supercell's PAW files differs from our DFT code's in HSE06 by −0.140 eV (−6.0%), and in DD-RSH-CAM by −0.109 eV (−3.9%). The conduction-band bottom is set by our DFT code's gap, so depths below it from VASP's cells would change by as much against VASP's own.", "DD-RSH-CAM's share of exact exchange comes from the electronic permittivity in r²SCAN, and wasn't made self-consistent. Fitted to the screening in the random-phase approximation on r²SCAN's bands, its inverse range is 1.19 Å⁻¹.", "The search can still miss a lower structure. In 91 settled defects of a random sample, twelve further random starting structures at each charge that they held lowered the least energy at some Fermi level by over 0.1 eV in 11, in r²SCAN's first supercell. The median of those falls was 0.4 eV (17% of the gap), and the largest 1.9 eV. Counting unstable charges too, 27 of 424 states fell by over 0.1 eV. This record's values include no such further random structures.", "To scale any error here, 0.1 eV is 4.3% of this crystal's gap in HSE06. The tests and other runs of ours that the methods' notes cite mostly used earlier builds of the programs."], "on r²SCAN+rVV10": ["Aligned by the mean electrostatic potential, HSE06's valence-band top lies 0.28 eV below r²SCAN+rVV10's, and its conduction-band bottom 0.21 eV above r²SCAN+rVV10's, whose gap is 1.84 eV with the supercell's settings. Unless it is said below, a deep level stays put while those edges move, so its depth changes by that edge's shift.", "With r²SCAN+rVV10, VASP also relaxed the states that are stable or nearly so in a larger supercell, of 128 atoms whose images lie 17.2 Å apart, and corrected them likewise. That changed their energies by −0.02 eV at 0. The results include those changes, while the structures are the first cell's. Any other charge takes the change of the nearest one that was repeated. Counting from the valence-band top, the first cell alone gave no level in the gap.", "The defect is neutral at every Fermi level, with no level in the gap.", "With the Fermi level at the valence-band top, the formation energy is 6.43 eV at a charge of −2. By these runs that charge is never stable, and in a larger cell the defect may not keep it.", "At a charge of −1, where it isn't stable, the last carriers may be the band's own, which only so small a cell holds near the defect.", "The chemical potentials rest on energies at 0 K in r²SCAN+rVV10, by our DFT code, of the elements, the host and any competing phases, each relaxed within its symmetry and searched for lower magnetic states in small cells. Those phases were picked from lists of known and predicted crystals by earlier calculations and learned potentials' estimates, so one may have been missed. Unmeasured cells that seem to be only the host with a little of the guest weren't counted.", "The formation energy depends only on the difference between the two chemical potentials, and other pairs may give the same."], "on HSE06": ["Our DFT code then relaxed the perfect cell and three of the defect's structures in HSE06, on the same lattice but without dispersion forces. The perfect cell's atoms hardly moved. The valence-band top is the perfect cell's highest level, moved by HSE06's step from its k-point to the true top, and the gap of 2.3 eV is HSE06's by our DFT code.", "At each structure's end our DFT code searched for a lower electronic state, with the net spin free. The atoms were held in that search, so it can miss a state that is lower only once they have moved. For the states that count it found none more than 0.03 eV lower.", "With r²SCAN+rVV10, VASP also relaxed the states that are stable or nearly so in a larger supercell, of 128 atoms whose images lie 17.2 Å apart, and corrected them likewise. That changed their energies by −0.02 eV at 0. HSE06 wasn't run in that cell, and its energies at those charges are given the same changes. Any other charge takes the change of the nearest one that was repeated.", "The defect is neutral at every Fermi level, with no level found in the gap. No positive state was found to be stable in the gap. No negative state was found to be stable in the gap.", "Counting from the valence-band top, the study from r²SCAN+rVV10's energies, in the same gap, has no level in the gap.", "The defect's own relaxation in HSE06 gained 0.00 eV at 0, 0.00 eV at −1 and 0.00 eV at −2."], "on DD-RSH-CAM": ["Our DFT code then relaxed the perfect cell and three of the defect's structures in DD-RSH-CAM, on the same lattice but without dispersion forces. The perfect cell's atoms hardly moved. The valence-band top is the perfect cell's highest level, moved by DD-RSH-CAM's step from its k-point to the true top, and the gap of 2.8 eV is DD-RSH-CAM's by our DFT code. DD-RSH-CAM's share of exact exchange falls from 100% at short range to 13% at long range, which is the inverse of the crystal's electronic permittivity, and is half way between at 0.4 Å.", "At each structure's end our DFT code searched for a lower electronic state, with the net spin free. The atoms were held in that search, so it can miss a state that is lower only once they have moved. For the states that count it found none more than 0.03 eV lower.", "With r²SCAN+rVV10, VASP also relaxed the states that are stable or nearly so in a larger supercell, of 128 atoms whose images lie 17.2 Å apart, and corrected them likewise. That changed their energies by −0.02 eV at 0. DD-RSH-CAM wasn't run in that cell, and its energies at those charges are given the same changes. Any other charge takes the change of the nearest one that was repeated.", "The defect is neutral at every Fermi level, with no level found in the gap. No positive state was found to be stable in the gap. No negative state was found to be stable in the gap (though the crossing (0/−1) lies only 0.43 eV inside the conduction band).", "Counting from the valence-band top, the study from r²SCAN+rVV10's energies, in HSE06's gap of 2.3 eV, has no level in the gap.", "The defect's own relaxation in DD-RSH-CAM gained 0.00 eV at 0, 0.01 eV at −1 and 0.01 eV at −2."]}, "run_times": ["HSE06 single point, with a search for lower states, in our DFT code (54 atoms): 269 s on 8 vCPUs (AMD EPYC).", "HSE06 relaxation, with a search for lower states, in our DFT code, 4 runs (54 atoms): 138 to 850 s each on 8 vCPUs (AMD EPYC, Intel Xeon).", "HSE06 band edges of the host in our DFT code (2 atoms): 6 s on 16 vCPUs (AMD EPYC).", "DD-RSH-CAM single point, with a search for lower states, in our DFT code (54 atoms): 371 s on 8 vCPUs (AMD EPYC).", "DD-RSH-CAM relaxation, with a search for lower states, in our DFT code, 4 runs (54 atoms): 108 to 2,304 s each on 8 vCPUs (AMD EPYC, Intel Xeon).", "DD-RSH-CAM band edges of the host in our DFT code (2 atoms): 7 s on 16 vCPUs (AMD EPYC).", "HSE06 single point of a reference in our DFT code, 2 runs (3 atoms): 17 to 22 s each on 8 vCPUs (AMD EPYC).", "r²SCAN+rVV10 single point, with a search for lower states, in our DFT code, 2 runs (54 atoms): 107 to 111 s each on 8 vCPUs (Intel Xeon).", "r²SCAN+rVV10 single point of a reference in our DFT code, 2 runs (3 atoms): 3 to 18 s each on 8 vCPUs (AMD EPYC, Intel Xeon)."]}